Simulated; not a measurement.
{"formula": "Ca(PF6)F", "space_group": "P-1", "property": "vacancy", "of": {"defect": "P vacancy", "charge": 0}, "method": {"name": "r²SCAN supercell, relaxed in a fixed cell", "program": "dft", "known_error": "In 25 pure metals the vacancy's energy was 0.3 eV from the measured one on average and up to 1.1 eV off, and five vacancies other than O's in compounds with a gap were 0.2 to 1.1 eV too low; no alloy or metallic compound was checked, and of magnetic compounds only two oxides, whose O vacancies were 0.3 and 0.9 eV too high."}, "notes": ["It is in a supercell of 90 atoms that repeats every 10.2 Å.", "In the compound the chemical potential of P is at most its element's, and wherever it is lower, the vacancy costs less by as much.", "Only the neutral defect was calculated, though in a crystal with a gap a charged one may cost less.", "The remaining notes are on the crystal's structure and ground state.", "The gap of a halide in r²SCAN is typically 25 to 35% too narrow, by our tests."], "caution": "Some of these results are doubtful; see the notes after them.", "structure": {"cell": {"a": 4.449, "b": 7.227, "c": 6.987, "alpha": 75.19, "beta": 85.89, "gamma": 77.79}, "sites": [["Ca", "2i", 0.2188, 0.161, 0.3294], ["P", "2i", 0.3238, 0.3138, 0.8095], ["F", "2i", 0.0755, 0.1964, 0.9332], ["F", "2i", 0.0863, 0.5197, 0.8053], ["F", "2i", 0.1819, 0.3076, 0.6035], ["F", "2i", 0.267, 0.9003, 0.5957], ["F", "2i", 0.4296, 0.5692, 0.3066], ["F", "2i", 0.4404, 0.8918, 0.1903], ["F", "2i", 0.458, 0.3138, 0.0201]], "relaxed_in": "r²SCAN", "starting_structure": "a guess, made by putting other elements into another crystal's structure, and relaxing or resizing it with learned potentials"}, "values": {"formation_energy_with_its_atom_put_in_its_element_eV": 18.69, "the_same_with_no_atom_moved_eV": 21.37, "element_as": "black P (space group Cmce; measured enthalpies usually start from red P or else from white P, which lies higher)", "change_of_net_moment_muB": 1.0}, "ground_state": {"method": "r²SCAN", "program": "dft", "energy_above_hull_meV_per_atom": 0, "magnetic_order": "none"}, "notes_on_the_results": {"notes": ["Those differ slightly, which adds to the error of any difference between the runs, and can by itself fail a check.", "Relaxing moves the nearest atoms: 6 F by between 0.11 Å inwards and 0.20 Å outwards. That counts only the distance from the site, and the whole move is up to 0.85 Å. The distances that shorten by 0.4 Å or more, to under 3.6 Å, are 2 F–F from 2.25 to 1.40 Å, 1 Ca–F from 3.68 to 3.27 Å, 1 Ca–F from 4.06 to 3.36 Å, 1 F–F from 3.29 to 2.69 Å and 1 F–F from 3.92 to 3.27 Å.", "The crystal's gap in r²SCAN is 8.35 eV, and the vacancy leaves 7.0 electrons in it, about 0.7 eV above the valence band (from 0.4 to 1.1 eV in this cell), and 2.0 empty states in it, about 3.2 eV above the valence band, and 3.0 empty states in it, about 3.5 eV above the valence band. Further filled levels lie up to about 0.3 eV above the valence band.", "A learned potential (PET-OMat) gave DFT its first guess. It also pushed the atoms around this vacancy to look for other minima, and the lowest that it reached in that way led DFT to a higher form. From the undistorted crystal, DFT reached the same energy. Ten further starting structures for DFT had a new bond or two between the vacancy's anions, or one anion moved into the empty site. Those gave no clearly lower form. Also relaxed: the same site from a starting structure with an anion in the empty site, 0.15 eV higher (its largest move is F's 1.95 Å, its shortest new contact is F–F at 1.40 Å and its highest filled level lies about 0.4 eV above the valence band); the same site from a pushed guess, 0.21 eV higher (its largest move is F's 2.45 Å, its shortest new contact is F–F at 1.40 Å and its highest filled level lies about 1.5 eV above the valence band); the same site from a starting structure with bonded anions, 0.26 eV higher (its largest move is F's 1.16 Å, its shortest new contact is F–F at 1.40 Å and its highest filled level lies about 1.0 eV above the valence band); the same site from a starting structure with bonded anions, 0.66 eV higher; the same site from a starting structure with an anion in the empty site, 0.88 eV higher; the same site from a starting structure with an anion in the empty site, 1.13 eV higher."]}, "run_times": {"this_property": ["The learned potential PET-OMat, relaxations of a supercell with a vacancy (89 atoms, 1 defect position): 3.8 min on 16 vCPUs (AMD EPYC).", "r²SCAN relaxation in a fixed cell, 26 runs (8 k-points): from 37 s (90 atoms, 6 steps) to 3.9 min (89 atoms, spin-polarised, 22 steps) on 16 vCPUs (AMD EPYC), summing to 37 min.", "r²SCAN single point, 23 runs: from 6 s (18 atoms, 90 k-points) to 81 s (89 atoms, 18 k-points, spin-polarised) on 16 vCPUs (AMD EPYC), summing to 16 min.", "r²SCAN single point (18 atoms, 40 k-points): 11 s on 4 vCPUs (AMD EPYC).", "r²SCAN single point, 4 runs (89 atoms, 8 k-points, spin-polarised): 2.8 to 3.5 min each on 16 vCPUs (AMD EPYC), summing to 13 min.", "r²SCAN relaxation in a fixed cell (89 atoms, 8 k-points, spin-polarised, 11 steps): 19 min on 16 vCPUs (AMD EPYC).", "Together these used 24 vCPU-hours.", "Its runs, timed or not, include those on the perfect crystal, but not any shared ones behind its element's energy."]}}